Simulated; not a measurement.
{"formula": "Cs2BaBe2F8", "space_group": "R-3m", "property": "effective masses", "method": {"name": "r²SCAN without spin–orbit coupling or phonons, as the bare bands' conductivity masses, averaged over each edge's carriers at 300 K", "program": "The DFT code and BoltzTraP2 26.3.1", "known_error": "We have no test on bands as narrow as its holes', whose masses depend strongly on the functional, and whose real carriers often hop as small polarons, while in our tests the electrons' masses of 12 semiconductors were 8% off HSE06's."}, "notes": ["A carrier's mass is the harmonic mean over directions.", "The distance to the next band is the least at one k-point, among the states within 0.1 eV of the edge.", "A density-of-states mass gives the effective density of states at 300 K, and can lie under the conductivity mass where a band isn't parabolic.", "Values are capped at 50 mₑ. A heavier mass is only rough, and the interpolation's noise can make it far too light.", "Coordinates of k are in the reciprocal axes of the conventional cell.", "The remaining notes are on the crystal's structure and ground state.", "The gap of a halide in r²SCAN is typically 25 to 35% too narrow, by our tests."], "caution": "Some of these results are doubtful; see the notes after them.", "values": {"electron_mass_mₑ": 0.52, "electron_masses_by_direction_mₑ": {"in the ab plane": 0.48, "along c": 0.61}, "electron_density_of_states_mass_mₑ": 0.51, "effective_density_of_conduction_states_at_300_K_per_cm3": 9.2e+18, "conduction_bottom_at": "Γ", "distance_to_the_next_conduction_band_eV": 1.11, "hole_mass_mₑ": "over 50", "hole_masses_by_direction_mₑ": {"in the ab plane": 43, "along c": "over 50"}, "hole_density_of_states_mass_mₑ": 42, "effective_density_of_valence_states_at_300_K_per_cm3": 6.8e+21, "valence_top_at": "zone-boundary point k = (0, 0, 1.5)", "distance_to_the_next_valence_band_eV": 0.0}, "structure": {"cell": {"a": 5.693, "c": 23.122}, "sites": [["Cs", "6c", 0, 0, 0.2046], ["Ba", "3a", 0, 0, 0], ["Be", "6c", 0, 0, 0.397], ["F", "6c", 0, 0, 0.3305], ["F", "18h", 0.1494, 0.8506, 0.5805]], "relaxed_in": "r²SCAN", "starting_structure": "a calculated one, made by putting other elements into a structure from the Materials Project or the Crystallography Open Database and relaxing it with the learned potential PET-OMat"}, "ground_state": {"method": "r²SCAN", "program": "dft", "energy_above_hull_meV_per_atom": 22, "magnetic_order": "none"}, "notes_on_the_results": {"notes": ["Holes, whose edge lies at the zone-boundary point k = (0, 0, 1.5): 42.6 mₑ in the ab plane and 81 along c, with a harmonic mean of 51. Their density-of-states mass, with all bands and valleys, is 41.8 mₑ. Two bands meet at the edge, to within 5 meV.", "HSE06 puts the valence top near k = (0.3, 0.35, 1), so the holes' masses may differ from these."]}, "run_times": {"this_property": ["r²SCAN single point with band energies, 3 runs (13 atoms, 49 k-points): from 4 s (bands at 1 k-point) to 19 s (bands at 61 k-points) on 4 vCPUs (Intel Xeon), summing to 36 s.", "r²SCAN single point with band energies, 3 runs (13 atoms, 49 k-points): from 10 s (bands at 96 k-points) to 17 s (bands at 320 k-points) on 16 vCPUs (Intel Xeon), summing to 38 s.", "BoltzTraP2, band interpolation and Boltzmann transport (13 atoms, 10 bands, 156 irreducible k-points): 6 s on 4 vCPUs (Intel Xeon).", "Together these used 13 vCPU-minutes."]}}